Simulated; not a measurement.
{"title": "SiF₂ leaving (*Si)₂(*SiF)SiF, with its neighbour's F, on Si(100)-(2×1), with one F on each dimer atom", "sort": "elimination of a divalent product", "process": "chemical etching, by neutral molecules or atoms in a vacuum, with no ions, light or solvent", "equation": "(*Si)₂(*SiF)SiF → the surface without it + SiF₂(g)", "notation": "A star marks an atom that is bound to the rest of the solid, a dot a dangling bond, and (g) one molecule or atom in the gas.", "surface": "Si(100)-(2×1), with one F on each dimer atom.", "series": [{"series": "A surface atom takes its neighbour's end group and leaves with two (the surface: Si(100)-(2×1), with one F on each dimer atom; the site: 1; the atom's end groups: F; the atom's bonds to the solid: 3; the group that moves: F)", "what_changes": "the reacting element", "here": "Si"}, {"series": "A surface atom takes its neighbour's end group and leaves with two (the surface: Si(100)-(2×1), with one F on each dimer atom; the site: 1; the atom's end groups: F; the atom's bonds to the solid: 3; the group that moves: F)", "what_changes": "the atom's replaced neighbours", "here": "none"}, {"series": "A surface atom takes its neighbour's end group and leaves with two (the surface: Si(100)-(2×1), with one F on each dimer atom; the site: 1; the atom's end groups: F; the atom's bonds to the solid: 3; the group that moves: F)", "what_changes": "the O atoms in its back bonds", "here": "0"}, {"series": "A surface atom takes its neighbour's end group and leaves with two (the surface: Si(100)-(2×1), with one F on each dimer atom; the site: 1; the atom's end groups: F; the atom's bonds to the solid: 3; the group that moves: F)", "what_changes": "the dopant", "here": "none"}, {"series": "A surface atom takes its neighbour's end group and leaves with two (the surface: Si(100)-(2×1), with one F on each dimer atom; the site: 1; the atom's end groups: F; the atom's bonds to the solid: 3; the group that moves: F)", "what_changes": "the strain, in %", "here": "0"}, {"series": "A surface atom takes its neighbour's end group and leaves with two (the atom's end groups: F; the atom's bonds to the solid: 3; the group that moves: F)", "what_changes": "the surface and its site", "here": "Si(100)-(2×1), with one F on each dimer atom; site 1; (*Si)₂(*SiF)SiF"}, {"series": "A surface atom takes its neighbour's end group and leaves with two (the surface: Si(100)-(2×1), with one X on each dimer atom; the site: 1; the atom's end groups: X; the atom's bonds to the solid: 3; the group that moves: X)", "what_changes": "the halogen X", "here": "F"}], "method": {"slab": "The slab was cut from the bulk crystal, with 7 atomic layers and an H-capped back. The lowest 2 layers and their H are held. For this record DFT relaxed all but the 32 held atoms of the slab's 80 (Si₅₆H₁₆F₈), in a periodic cell of 10.87 by 10.87 Å at 90° (1.18 nm²) that is 25 Å high.", "dft": "Plane-wave PAW DFT, with a cutoff of 570 eV (around which the plane waves fade out), a 2×2 mesh of k-points shifted from Γ by 0.5 and 0.5 of a step, Gaussian smearing of 0.01 eV and a dipole correction. Each gas is one molecule in a box, at the same cutoff. Structures were converged on r²SCAN+rVV10's own forces, to 0.03 eV/Å unless a doubt says otherwise, by our optimiser, in which a learned potential only chooses the next point. Each energy is then a single point with a search for lower electronic states, magnetic ones included. The values in HSE06-D3(BJ), rev-vdW-DF2 and RPBE are such single points on r²SCAN+rVV10's structures, and not those methods' own minima or saddles. RPBE has no dispersion term, so can put a state that dispersion binds, as it does a large adsorbed molecule, far too high.", "search": "Paths were searched with the potential PET-MAD (PET-MAD-S 1.6, learned from r²SCAN without spin), with D3(BJ) added. From 3 choices of reacting atoms it relaxed 97 poses with the bonds half made, tried to climb from 9 of them to saddles, and drove the bonds from 10 other starts, and found 8 paths, repeats included. The choices were of these sorts: directly; with the two other neighbours drawn together; with the giver drawn towards the vacancy. 4 of the lowest paths were then tried in DFT. The record gives the lowest, preferring those without side reactions. Each saddle has a negative curvature in DFT, and was followed down on both sides. A lower path, or another reaction altogether, may exist. Beside those counts, a second search from 28 new starts, with another learned potential, offered DFT no further path. The lowest product was also sought by a second search, from new starts.", "zero_point_terms": "They are harmonic, from the vibrations of 14 atoms at and around the reacting bonds, with all the others held."}, "known_errors": ["Against seven measured activation energies of eliminations from silanes, halodisilanes and germanes in the gas, r²SCAN+rVV10 with zero-point terms was off by 0.18 eV on average (8%), and missed our mark on the changes between like reactions (0.28 eV off, or about 100% of their mean size). On those molecules ωB97M-V (7%) and CCSD(T) (5%) met our marks. Taking SiF₂, SiCl₂, GeCl₂ or GeBr₂ out of a whole dimer on a perfect (100) terrace needed about twice the energy that their measured desorption temperatures imply (2.1 eV or 93% more, for an assumed prefactor of 10¹⁴ per second), which missed our mark, so a real face probably loses them by another route.", "In a random 44 steps with a whole barrier, a harder search from another seed moved that by a mean 0.04 eV (3%), and lowered no highest saddle by over 0.05 eV, but in two it found only a barrier 0.3 or 0.5 eV (5 or 48%) higher. Of eight with a partial or stray path, it lowered one by 1.05 eV (75% of those barriers' mean). Of 11 with no barrier, it gave a saddle in one. ", "Energies are electronic ones, extrapolated to no smearing, with no zero-point, thermal or entropy terms and no spin–orbit coupling. They hold for this slab and coverage, and the slab's size wasn't varied for this case."], "doubts": ["This takes an atom from a perfect terrace, and leaves its neighbour stranded beside the vacancy. On a real face that neighbour can move away, and atoms at steps and defects can leave first, which weren't calculated.", "Some of these results are doubtful; see the notes after them."], "reacting_bonds": {"mechanism_searched": "The reacting Si atom takes F from a neighbour to which it's bonded, and parts from all three of its neighbours.", "site_and_mechanism": "directly", "bonds_to_form": ["Si49–F76"], "bonds_to_break": ["Si52–F76", "Si49–Si41", "Si49–Si48", "Si49–Si52"]}, "outcome": "One saddle was found on the path. After that the new bonds are made, but what leaves had to be dragged off, and fell back when it was let go, so the path's end is no minimum. The path's end lies 1.42 eV above the saddle, so the whole step needs more than its barrier. The step's largest rise is from the surface before the step to the products apart.", "values": [{"quantity": "barrier, for a part of the step", "definition": "The energy of the saddle less that of the surface before the step.", "eV": {"r²SCAN+rVV10": 1.99, "HSE06-D3(BJ)": 2.04, "rev-vdW-DF2": 1.83, "RPBE": 1.92}, "agreement": "The slab's 3 methods with dispersion span 0.21 eV, or 11% of r²SCAN+rVV10's value.", "zero_point_term_to_add_eV": {"r²SCAN+rVV10": -0.04}}, {"quantity": "largest rise", "definition": "Each method's own largest rise from one state to a later one, between the reactants and the products, among the states that it calculated. In r²SCAN+rVV10 it's from the surface before the step to the products apart.", "eV": {"r²SCAN+rVV10": 4.92, "HSE06-D3(BJ)": 4.92, "rev-vdW-DF2": 4.13, "RPBE": 3.72}, "agreement": "The slab's 3 methods with dispersion span 0.79 eV, or 16% of r²SCAN+rVV10's value.", "zero_point_term_to_add_eV": {"r²SCAN+rVV10": -0.13}}, {"quantity": "reaction energy", "definition": "The energy of the products apart less that of the surface before the step. It's negative where the step releases energy. The surface after is the lowest of 3 relaxed forms.", "eV": {"r²SCAN+rVV10": 4.92, "HSE06-D3(BJ)": 4.92, "rev-vdW-DF2": 4.13, "RPBE": 3.72}, "agreement": "The slab's 3 methods with dispersion agree on the sign, and span 0.79 eV, or 16% of r²SCAN+rVV10's value. RPBE, without dispersion, has the same sign as r²SCAN+rVV10.", "zero_point_term_to_add_eV": {"r²SCAN+rVV10": -0.13}}], "notes": ["A product with just the named bonds changed has the same energy within 1 meV, so the surface after the step is taken as its mirror image, with no more broken bonds than that.", "Where two minima follow each other on the path, the saddle between them wasn't located. They can differ in conformation or in bonding.", "No rate is given, since the barrier or the vibrations that were calculated don't support one."], "states": {"about": "All of these are r²SCAN+rVV10's, unless a key names another method. An atom's number is its place in the cell, and a bonded neighbour is any atom within about 1.3 times the sum of the covalent radii, which at a saddle can be a mere contact. Energies count from the surface before the step, with any arriving gas far away. An imaginary wavenumber is from DFT's curvature along a direction that the optimiser's model gave, so its size is a lower limit. Bader's charges are left out where their basins were doubtful, and on a slab with covalent bonds between like atoms, where their signs can mislead. Löwdin's are on another scale, and are too positive by the electrons that their orbitals miss, as their mean shows. A slab's gap and edges are those of the whole thin slab at its k-points, surface states and underside included, so they aren't the material's own. Those points omit Γ, so they can overstate even the slab's gap, and serve only to compare states. Where a molecule has no bound empty level, its LUMO is a state of its box. The dipole is the whole cell's, and is positive where its positive end is on top.", "in_order": [{"state": "the surface before the step", "is": "a minimum", "energy_eV": 0.0, "lengths_Å": {"Si49–F76": 3.33, "Si52–F76": 1.6, "Si49–Si41": 2.35, "Si49–Si48": 2.35, "Si49–Si52": 2.42}, "bonded_neighbours_Å": {"Si41": "Si50 2.35, Si49 2.35, Si37 2.36, Si34 2.37", "Si48": "Si49 2.35, Si56 2.35, Si36 2.36, Si33 2.37", "Si49": "F73 1.60, Si48 2.35, Si41 2.35, Si52 2.42", "Si52": "F76 1.60, Si43 2.35, Si44 2.35, Si49 2.42", "F76": "Si52 1.60"}, "loewdin_charges_e": {"Si41": -0.06, "Si48": -0.06, "Si49": 0.69, "Si52": 0.69, "F76": -0.46, "mean of all atoms": 0.04}, "gap_eV": {"r²SCAN+rVV10": 1.42, "HSE06-D3(BJ)": 1.88}, "band_edges_from_the_vacuum_eV": {"r²SCAN+rVV10": {"highest_filled": -6.74, "lowest_empty": -5.32}, "HSE06-D3(BJ)": {"highest_filled": -7.12, "lowest_empty": -5.24}}, "dipole_e_Å": -1.01}, {"state": "the path's start", "is": "a minimum", "energy_eV": 0.0, "lengths_Å": {"Si49–F76": 3.32, "Si52–F76": 1.6, "Si49–Si41": 2.35, "Si49–Si48": 2.35, "Si49–Si52": 2.42}}, {"state": "the saddle", "is": "a saddle", "energy_eV": 1.99, "lengths_Å": {"Si49–F76": 1.77, "Si52–F76": 2.11, "Si49–Si41": 2.35, "Si49–Si48": 2.35, "Si49–Si52": 2.42}, "angles_deg": {"Si52–F76–Si49": 77, "Si41–Si49–F76": 120, "Si48–Si49–F76": 120, "Si52–Si49–F76": 58}, "imaginary_wavenumber_per_cm": 176, "bonded_neighbours_Å": {"Si41": "Si50 2.35, Si49 2.35, Si37 2.36, Si34 2.37", "Si48": "Si56 2.35, Si49 2.35, Si36 2.36, Si33 2.37", "Si49": "F73 1.61, F76 1.77, Si41 2.35, Si48 2.35, Si52 2.42", "Si52": "F76 2.11, Si43 2.31, Si44 2.31, Si49 2.42", "F76": "Si49 1.77, Si52 2.11"}, "loewdin_charges_e": {"Si41": -0.07, "Si48": -0.07, "Si49": 1.0, "Si52": 0.32, "F76": -0.44, "mean of all atoms": 0.04}, "gap_eV": {"r²SCAN+rVV10": 1.24, "HSE06-D3(BJ)": 1.67}, "dipole_e_Å": -0.93}, {"state": "intermediate 1", "is": "a minimum", "energy_eV": 1.48, "lengths_Å": {"Si49–F76": 1.59, "Si52–F76": 3.11, "Si49–Si41": 2.35, "Si49–Si48": 2.35, "Si49–Si52": 2.99}}, {"state": "the path's end", "is": "no minimum, but the point to which the atoms were dragged", "energy_eV": 3.42, "lengths_Å": {"Si49–F76": 1.57, "Si52–F76": 3.55, "Si49–Si41": 2.94, "Si49–Si48": 2.93, "Si49–Si52": 3.62}}, {"state": "the surface after the step", "is": "a minimum", "bonded_neighbours_Å": {"Si41": "Si50 2.35, Si52 2.36, Si34 2.36, Si37 2.39", "Si48": "Si56 2.35, Si52 2.36, Si33 2.36, Si36 2.39", "Si52": "Si48 2.36, Si41 2.36"}, "loewdin_charges_e": {"Si41": -0.03, "Si48": -0.03, "Si52": 0.11, "mean of all atoms": 0.04}, "gap_eV": {"r²SCAN+rVV10": 0.76, "HSE06-D3(BJ)": 1.14}, "band_edges_from_the_vacuum_eV": {"r²SCAN+rVV10": {"highest_filled": -6.35, "lowest_empty": -5.59}, "HSE06-D3(BJ)": {"highest_filled": -6.65, "lowest_empty": -5.51}}, "dipole_e_Å": -0.81, "other_bonds_since_the_reactants": "Si41–Si52 and Si48–Si52 formed, and Si43–Si52 and Si44–Si52 parted"}, {"state": "the leaving gas", "is": "a molecule of SiF₂", "lengths_Å": {"Si49–F76": 1.6}, "bonded_neighbours_Å": {"Si49": "F73 1.60, F76 1.60", "F76": "Si49 1.60"}, "loewdin_charges_e": {"Si49": 1.11, "F76": -0.46, "mean of all atoms": 0.06}, "homo_lumo_gap_eV": {"r²SCAN+rVV10": 4.47, "HSE06-D3(BJ)": 5.39}}]}, "structures": {"about": "Positions in Å of the reacting groups and the atoms that hold them, with the vacuum along +z. The minima and saddles are r²SCAN+rVV10's. The slab is periodic in its plane, so two bonded atoms may be printed a cell apart.", "the path's start": "Si33 0.00 5.44 12.46; Si34 2.72 8.15 12.46; Si36 2.72 2.72 12.26; Si37 5.44 5.44 12.26; Si41 4.13 6.74 13.73; Si43 4.02 1.41 13.73; Si44 6.74 4.13 13.73; Si48 1.41 4.02 13.73; Si49 3.22 4.93 14.93; Si50 5.94 7.65 14.93; Si52 4.93 3.22 14.93; Si56 0.50 2.22 14.93; F73 2.84 5.31 16.44; F76 5.32 2.84 16.43", "the saddle": "Si33 -0.01 5.42 12.46; Si34 2.73 8.17 12.46; Si36 2.70 2.71 12.28; Si37 5.45 5.46 12.27; Si41 4.13 6.75 13.74; Si43 4.00 1.34 13.73; Si44 6.81 4.15 13.73; Si48 1.40 4.02 13.74; Si49 3.06 5.09 15.02; Si50 5.93 7.67 14.94; Si52 4.71 3.44 14.38; Si56 0.48 2.22 14.94; F73 2.26 5.90 16.16; F76 3.98 4.18 16.22", "the surface after the step": "Si33 -0.02 5.45 12.44; Si34 2.71 8.18 12.44; Si36 2.79 2.77 12.28; Si37 5.38 5.37 12.28; Si41 4.02 6.70 13.72; Si43 4.33 1.70 13.71; Si44 6.45 3.82 13.71; Si48 1.45 4.13 13.72; Si50 5.88 7.57 14.89; Si52 3.37 4.78 14.92; Si56 0.58 2.28 14.89"}, "notes_on_the_results": {"doubts": ["By the surface after the step, Si43–Si52 and Si44–Si52 parted too. The equation doesn't show that, and the energies include it."]}, "run_times": ["search for the step's paths with the learned potential PET-MAD and D3(BJ) (80 atoms): 1,909 s on 16 vCPUs (Intel Xeon).", "starts for a second search with the learned potential PET-MAD and D3(BJ) (80 atoms): 206 s on 8 vCPUs (AMD EPYC).", "searches for saddles and their ends with a learned potential, and not DFT (80 atoms): 63 s on one shared H100.", "r²SCAN+rVV10 relaxation, with the learned potential PET-MAD choosing the steps, 6 runs (77 to 80 atoms): 30 to 191 s each on 16 vCPUs (AMD EPYC, Intel Xeon).", "r²SCAN+rVV10 single point, with a search for lower electronic states, 11 runs (77 to 80 atoms): 48 to 280 s each on 16 vCPUs (AMD EPYC).", "r²SCAN+rVV10 search for saddles and their ends in the DFT code, with the learned potential PET-MAD choosing the steps (80 atoms): 3,173 s on 16 vCPUs (AMD EPYC).", "search for the lowest product with the learned potential PET-MAD and D3(BJ) (80 atoms): 97 s on 16 vCPUs (AMD EPYC).", "first guesses at the step's saddles with the learned potential PET-MAD and D3(BJ) (80 atoms): 244 s on 16 vCPUs (AMD EPYC).", "relaxations with a learned potential, and not DFT (77 atoms): 8 s on one shared H100.", "checks of the proposed structures with the learned potential PET-MAD and D3(BJ) (80 atoms): 25 s on 8 vCPUs (AMD EPYC).", "r²SCAN+rVV10 relaxation of a molecule in the DFT code, with the learned potential PET-MAD choosing the steps (3 atoms): 26 s on 8 vCPUs (AMD EPYC).", "r²SCAN+rVV10 single point of a molecule in the DFT code, with a search for lower electronic states (3 atoms): 38 s on 8 vCPUs (AMD EPYC).", "rev-vdW-DF2 single point, with a search for lower electronic states, 2 runs (77 to 80 atoms): 40 to 58 s each on 16 vCPUs (AMD EPYC).", "RPBE single point, with a search for lower electronic states, 2 runs (77 to 80 atoms): 32 to 51 s each on 16 vCPUs (AMD EPYC).", "HSE06-D3(BJ) single point, with a search for lower electronic states, 2 runs (77 to 80 atoms): 15 to 18 s each on one H200.", "rev-vdW-DF2 single point of a molecule in the DFT code, with a search for lower electronic states (3 atoms): 17 s on 8 vCPUs (AMD EPYC).", "RPBE single point of a molecule in the DFT code, with a search for lower electronic states (3 atoms): 10 s on 8 vCPUs (AMD EPYC).", "HSE06-D3(BJ) single point of a molecule in the DFT code, with a search for lower electronic states (3 atoms): 16 s on 8 vCPUs (AMD EPYC).", "rev-vdW-DF2 single points on 2 structures in the DFT code, with a search for lower electronic states (80 atoms): 85 s on 16 vCPUs (AMD EPYC).", "RPBE single points on 2 structures in the DFT code, with a search for lower electronic states (80 atoms): 78 s on 16 vCPUs (AMD EPYC).", "HSE06-D3(BJ) single points on 2 structures in the DFT code, with a search for lower electronic states (80 atoms): 28 s on one H200.", "r²SCAN+rVV10 force constants by finite differences in the DFT code, 3 runs (77 to 80 atoms): 375 to 514 s each on 16 vCPUs (AMD EPYC).", "r²SCAN+rVV10 force constants by finite differences in the DFT code (3 atoms): 54 s on 8 vCPUs (AMD EPYC)."]}